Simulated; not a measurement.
{"material": "amorphous Ta₀.₆Mg₀.₄O₁.₉ on 4H-SiC", "family": "amorphous insulators on GaN and silicon carbide", "design": {"channel": "4H-SiC", "host": "Ta", "guest": "Mg", "share": 0.4, "nitrogen": 0}, "what": "one periodic stack of amorphous Ta₀.₆Mg₀.₄O₁.₉ and 4H-SiC(0001), with two interfaces", "formula": "Mg13Ta20C120H24O75Si120", "method": "Quenched from the melt with the learned potential PET-MAD, and partly relaxed in r²SCAN with the channel's inner planes held. The barriers use this stack's line-up, HSE06 edges for the channel, and dielectric-dependent PBE0 edges for the vibrating glass. The channel is two mirrored halves, whose backs are capped with hydrogen and face each other across a gap.", "check_against_measurements": {"summary": "Barriers for holes were compared with 18 photoemission values from three groups, mostly of simple oxides on GaN. A change of insulator within one group's values was 0.63 eV off, against 1.03 eV for predicting no change, but among the metal oxides alone it was hardly better than predicting no change. Barriers for electrons failed the same check (1.6 eV off, no better than no change), and oxynitrides, the interface's own dipole and the other properties are unchecked.", "properties": {"barrier for holes": {"bar": "missed, with an error in a change of 0.63 eV, where 0.5 was allowed and predicting no change gives 1.03", "least_change_taken_as_resolved": "0.65 eV"}}, "failed": {"barrier for electrons": "an error in a change of 1.63 eV, against a bar of 0.50 and 1.60 for predicting no change"}}, "known_limit": "Against 12 measured cases on GaN and SiC, ten of this method's conduction edges were within about 0.8 eV, as often high as low. MgO's was about 3 eV too low, and that of an oxide of Al and Ti 1.5 eV too high. So a change in the barrier for electrons between insulators was no better than predicting none.", "caveats": ["By our own rule, a cell is partly crystallised if its cations' strongest Bragg peak is over half a perfect crystal's. Glassy ones have 0.15 to 0.4 of it, and some lie between.", "The hybrid's gaps of these glasses can miss those of real films by about 2 eV either way. Silica's is 9.9 eV against a measured 8.9 (Afanas'ev and Stesmans, 2000), and MgO's barriers on GaN are 2.3 eV for holes and 0.1 for electrons, against a measured 1.2 and 2.8 (Supardan and colleagues, 2019)."], "quench_ps": 14.4, "partly_crystallised": false, "strongest_bragg_peak_of_the_cations": 0.254, "barriers_ev": {"electrons": 0.488, "holes": 2.649}, "r2scan_gap_at_one_k_point_ev": 2.418, "largest_force_left_ev_angstrom": 0.054, "structure_from_learned_potential": {"lattice_angstrom": [[9.228, 5.328, 0.0], [-9.228, 5.328, 0.0], [0.0, 0.0, 43.746]], "sites_fractional": [["Si", 0.0027, 0.504, 0.6267], ["Si", 0.1663, 0.8338, 0.6264], ["Si", 0.999, 0.0025, 0.626], ["Si", 0.1668, 0.3342, 0.626], ["Si", 0.3363, 0.6686, 0.6262], ["Si", 0.3289, 0.1662, 0.6271], ["Si", 0.5005, 0.5032, 0.6264], ["Si", 0.6658, 0.8362, 0.6285], ["Si", 0.5004, 0.0049, 0.6264], ["Si", 0.6668, 0.3371, 0.6263], ["Si", 0.833, 0.6689, 0.6278], ["Si", 0.8312, 0.1716, 0.6272], ["C", 0.1688, 0.6688, 0.612], ["C", 0.3322, 0.002, 0.6124], ["C", 0.1661, 0.1687, 0.6116], ["C", 0.3332, 0.5009, 0.6121], ["C", 0.4993, 0.8367, 0.6124], ["C", 0.4978, 0.3341, 0.6129], ["C", 0.6662, 0.669, 0.6124], ["C", 0.8327, 0.0038, 0.613], ["C", 0.6658, 0.1699, 0.6118], ["C", 0.8348, 0.5019, 0.6124], ["C", 0.0002, 0.8356, 0.6127], ["C", 0.0008, 0.3356, 0.6125], ["Si", 0.1671, 0.6672, 0.5689], ["Si", 0.333, 0.0003, 0.5691], ["Si", 0.1666, 0.167, 0.5687], ["Si", 0.3334, 0.5003, 0.5688], ["Si", 0.4999, 0.8339, 0.5693], ["Si", 0.4996, 0.3334, 0.5692], ["Si", 0.6666, 0.6672, 0.5694], ["Si", 0.8329, 0.0005, 0.5695], ["Si", 0.6666, 0.1671, 0.5689], ["Si", 0.8336, 0.5002, 0.5692], ["Si", 0.9998, 0.8335, 0.5693], ["Si", 0.9999, 0.3335, 0.5691], ["C", 0.1667, 0.5, 0.5546], ["C", 0.3333, 0.8333, 0.5546], ["C", 0.1667, 1.0, 0.5546], ["C", 0.3333, 0.3333, 0.5546], ["C", 0.5, 0.6667, 0.5546], ["C", 0.5, 0.1667, 0.5546], ["C", 0.6667, 0.5, 0.5546], ["C", 0.8333, 0.8333, 0.5546], ["C", 0.6667, 1.0, 0.5546], ["C", 0.8333, 0.3333, 0.5546], ["C", 0.0, 0.6667, 0.5546], ["C", 0.0, 0.1667, 0.5546], ["Si", 0.1667, 0.5, 0.5113], ["Si", 0.3333, 0.8333, 0.5113], ["Si", 0.1667, 1.0, 0.5113], ["Si", 0.3333, 0.3333, 0.5113], ["Si", 0.5, 0.6667, 0.5113], ["Si", 0.5, 0.1667, 0.5113], ["Si", 0.6667, 0.5, 0.5113], ["Si", 0.8333, 0.8333, 0.5113], ["Si", 0.6667, 1.0, 0.5113], ["Si", 0.8333, 0.3333, 0.5113], ["Si", 0.0, 0.6667, 0.5113], ["Si", 0.0, 0.1667, 0.5113], ["C", 0.1667, 0.6667, 0.4969], ["C", 0.3333, 0.0, 0.4969], ["C", 0.1667, 0.1667, 0.4969], ["C", 0.3333, 0.5, 0.4969], ["C", 0.5, 0.8333, 0.4969], ["C", 0.5, 0.3333, 0.4969], ["C", 0.6667, 0.6667, 0.4969], ["C", 0.8333, 0.0, 0.4969], ["C", 0.6667, 0.1667, 0.4969], ["C", 0.8333, 0.5, 0.4969], ["C", 0.0, 0.8333, 0.4969], ["C", 0.0, 0.3333, 0.4969], ["Si", 0.1667, 0.6667, 0.4538], ["Si", 0.3333, 0.0, 0.4538], ["Si", 0.1667, 0.1667, 0.4538], ["Si", 0.3333, 0.5, 0.4538], ["Si", 0.5, 0.8333, 0.4538], ["Si", 0.5, 0.3333, 0.4538], ["Si", 0.6667, 0.6667, 0.4538], ["Si", 0.8333, 0.0, 0.4538], ["Si", 0.6667, 0.1667, 0.4538], ["Si", 0.8333, 0.5, 0.4538], ["Si", 0.0, 0.8333, 0.4538], ["Si", 0.0, 0.3333, 0.4538], ["C", 1.0, 0.5, 0.4395], ["C", 0.1667, 0.8333, 0.4395], ["C", 0.0, 0.0, 0.4395], ["C", 0.1667, 0.3333, 0.4395], ["C", 0.3333, 0.6667, 0.4395], ["C", 0.3333, 0.1667, 0.4395], ["C", 0.5, 0.5, 0.4395], ["C", 0.6667, 0.8333, 0.4395], ["C", 0.5, 1.0, 0.4395], ["C", 0.6667, 0.3333, 0.4395], ["C", 0.8333, 0.6667, 0.4395], ["C", 0.8333, 0.1667, 0.4395], ["Si", 1.0, 0.5, 0.3962], ["Si", 0.1667, 0.8333, 0.3962], ["Si", 0.0, 0.0, 0.3962], ["Si", 0.1667, 0.3333, 0.3962], ["Si", 0.3333, 0.6667, 0.3962], ["Si", 0.3333, 0.1667, 0.3962], ["Si", 0.5, 0.5, 0.3962], ["Si", 0.6667, 0.8333, 0.3962], ["Si", 0.5, 1.0, 0.3962], ["Si", 0.6667, 0.3333, 0.3962], ["Si", 0.8333, 0.6667, 0.3962], ["Si", 0.8333, 0.1667, 0.3962], ["C", 0.1667, 0.6667, 0.3818], ["C", 0.3333, 0.0, 0.3818], ["C", 0.1667, 0.1667, 0.3818], ["C", 0.3333, 0.5, 0.3818], ["C", 0.5, 0.8333, 0.3818], ["C", 0.5, 0.3333, 0.3818], ["C", 0.6667, 0.6667, 0.3818], ["C", 0.8333, 0.0, 0.3818], ["C", 0.6667, 0.1667, 0.3818], ["C", 0.8333, 0.5, 0.3818], ["C", 0.0, 0.8333, 0.3818], ["C", 0.0, 0.3333, 0.3818], ["H", 0.1667, 0.6667, 0.3573], ["H", 0.3333, 0.0, 0.3573], ["H", 0.1667, 0.1667, 0.3573], ["H", 0.3333, 0.5, 0.3573], ["H", 0.5, 0.8333, 0.3573], ["H", 0.5, 0.3333, 0.3573], ["H", 0.6667, 0.6667, 0.3573], ["H", 0.8333, 0.0, 0.3573], ["H", 0.6667, 0.1667, 0.3573], ["H", 0.8333, 0.5, 0.3573], ["H", 0.0, 0.8333, 0.3573], ["H", 0.0, 0.3333, 0.3573], ["Si", 0.0026, 0.5037, 0.0009], ["Si", 0.168, 0.838, 0.9985], ["Si", 0.0008, 0.0069, 0.0011], ["Si", 0.1678, 0.335, 0.9997], ["Si", 0.3269, 0.664, 0.9988], ["Si", 0.3343, 0.1739, 0.9987], ["Si", 0.5022, 0.5028, 0.9982], ["Si", 0.6663, 0.834, 0.9976], ["Si", 0.5007, 0.0024, 0.9995], ["Si", 0.6677, 0.3333, 0.0014], ["Si", 0.8362, 0.6748, 0.9991], ["Si", 0.8351, 0.169, 0.0022], ["C", 0.1662, 0.6709, 0.0146], ["C", 0.3347, 0.0053, 0.013], ["C", 0.1686, 0.1708, 0.0147], ["C", 0.3349, 0.5011, 0.0134], ["C", 0.4972, 0.8328, 0.0126], ["C", 0.5016, 0.3368, 0.0137], ["C", 0.6669, 0.6678, 0.0135], ["C", 0.832, 0.001, 0.0148], ["C", 0.667, 0.167, 0.0152], ["C", 0.8345, 0.5044, 0.0137], ["C", 0.0019, 0.8387, 0.0138], ["C", 0.0028, 0.3367, 0.0146], ["Si", 0.1669, 0.6678, 0.0575], ["Si", 0.3334, 0.001, 0.0569], ["Si", 0.1673, 0.1675, 0.0577], ["Si", 0.334, 0.5003, 0.057], ["Si", 0.4993, 0.8329, 0.0566], ["Si", 0.5, 0.3341, 0.0573], ["Si", 0.6664, 0.6666, 0.0569], ["Si", 0.8326, 0.9995, 0.0577], ["Si", 0.6663, 0.1662, 0.058], ["Si", 0.8336, 0.5012, 0.0574], ["Si", 0.0003, 0.8341, 0.0572], ["Si", 0.001, 0.334, 0.0578], ["C", 0.1667, 0.5, 0.0718], ["C", 0.3333, 0.8333, 0.0718], ["C", 0.1667, 1.0, 0.0718], ["C", 0.3333, 0.3333, 0.0718], ["C", 0.5, 0.6667, 0.0718], ["C", 0.5, 0.1667, 0.0718], ["C", 0.6667, 0.5, 0.0718], ["C", 0.8333, 0.8333, 0.0718], ["C", 0.6667, 1.0, 0.0718], ["C", 0.8333, 0.3333, 0.0718], ["C", 0.0, 0.6667, 0.0718], ["C", 0.0, 0.1667, 0.0718], ["Si", 0.1667, 0.5, 0.1151], ["Si", 0.3333, 0.8333, 0.1151], ["Si", 0.1667, 1.0, 0.1151], ["Si", 0.3333, 0.3333, 0.1151], ["Si", 0.5, 0.6667, 0.1151], ["Si", 0.5, 0.1667, 0.1151], ["Si", 0.6667, 0.5, 0.1151], ["Si", 0.8333, 0.8333, 0.1151], ["Si", 0.6667, 1.0, 0.1151], ["Si", 0.8333, 0.3333, 0.1151], ["Si", 0.0, 0.6667, 0.1151], ["Si", 0.0, 0.1667, 0.1151], ["C", 0.1667, 0.6667, 0.1295], ["C", 0.3333, 0.0, 0.1295], ["C", 0.1667, 0.1667, 0.1295], ["C", 0.3333, 0.5, 0.1295], ["C", 0.5, 0.8333, 0.1295], ["C", 0.5, 0.3333, 0.1295], ["C", 0.6667, 0.6667, 0.1295], ["C", 0.8333, 0.0, 0.1295], ["C", 0.6667, 0.1667, 0.1295], ["C", 0.8333, 0.5, 0.1295], ["C", 0.0, 0.8333, 0.1295], ["C", 0.0, 0.3333, 0.1295], ["Si", 0.1667, 0.6667, 0.1727], ["Si", 0.3333, 0.0, 0.1727], ["Si", 0.1667, 0.1667, 0.1727], ["Si", 0.3333, 0.5, 0.1727], ["Si", 0.5, 0.8333, 0.1727], ["Si", 0.5, 0.3333, 0.1727], ["Si", 0.6667, 0.6667, 0.1727], ["Si", 0.8333, 0.0, 0.1727], ["Si", 0.6667, 0.1667, 0.1727], ["Si", 0.8333, 0.5, 0.1727], ["Si", 0.0, 0.8333, 0.1727], ["Si", 0.0, 0.3333, 0.1727], ["C", 1.0, 0.5, 0.1869], ["C", 0.1667, 0.8333, 0.1869], ["C", 0.0, 0.0, 0.1869], ["C", 0.1667, 0.3333, 0.1869], ["C", 0.3333, 0.6667, 0.1869], ["C", 0.3333, 0.1667, 0.1869], ["C", 0.5, 0.5, 0.1869], ["C", 0.6667, 0.8333, 0.1869], ["C", 0.5, 1.0, 0.1869], ["C", 0.6667, 0.3333, 0.1869], ["C", 0.8333, 0.6667, 0.1869], ["C", 0.8333, 0.1667, 0.1869], ["Si", 1.0, 0.5, 0.2302], ["Si", 0.1667, 0.8333, 0.2302], ["Si", 0.0, 0.0, 0.2302], ["Si", 0.1667, 0.3333, 0.2302], ["Si", 0.3333, 0.6667, 0.2302], ["Si", 0.3333, 0.1667, 0.2302], ["Si", 0.5, 0.5, 0.2302], ["Si", 0.6667, 0.8333, 0.2302], ["Si", 0.5, 1.0, 0.2302], ["Si", 0.6667, 0.3333, 0.2302], ["Si", 0.8333, 0.6667, 0.2302], ["Si", 0.8333, 0.1667, 0.2302], ["C", 0.1667, 0.6667, 0.2446], ["C", 0.3333, 0.0, 0.2446], ["C", 0.1667, 0.1667, 0.2446], ["C", 0.3333, 0.5, 0.2446], ["C", 0.5, 0.8333, 0.2446], ["C", 0.5, 0.3333, 0.2446], ["C", 0.6667, 0.6667, 0.2446], ["C", 0.8333, 0.0, 0.2446], ["C", 0.6667, 0.1667, 0.2446], ["C", 0.8333, 0.5, 0.2446], ["C", 0.0, 0.8333, 0.2446], ["C", 0.0, 0.3333, 0.2446], ["H", 0.1667, 0.6667, 0.2691], ["H", 0.3333, 0.0, 0.2691], ["H", 0.1667, 0.1667, 0.2691], ["H", 0.3333, 0.5, 0.2691], ["H", 0.5, 0.8333, 0.2691], ["H", 0.5, 0.3333, 0.2691], ["H", 0.6667, 0.6667, 0.2691], ["H", 0.8333, 0.0, 0.2691], ["H", 0.6667, 0.1667, 0.2691], ["H", 0.8333, 0.5, 0.2691], ["H", 0.0, 0.8333, 0.2691], ["H", 0.0, 0.3333, 0.2691], ["O", 0.0051, 0.0241, 0.9636], ["O", 0.2018, 0.9686, 0.9065], ["Ta", 0.1444, 0.5281, 0.9294], ["O", 0.5001, 0.5868, 0.7792], ["O", 0.8068, 0.3578, 0.7827], ["O", 0.496, 0.8895, 0.8697], ["Ta", 0.932, 0.8243, 0.8259], ["O", 0.9166, 0.9607, 0.9094], ["Ta", 0.4213, 0.7, 0.8836], ["O", 0.1839, 0.5128, 0.7098], ["O", 0.2096, 0.2372, 0.8431], ["O", 0.3881, 0.9919, 0.7692], ["O", 0.2076, 0.1945, 0.7739], ["Ta", 0.3592, 0.5152, 0.6958], ["O", 0.7437, 0.0815, 0.8529], ["O", 0.3845, 0.0949, 0.8554], ["O", 0.5046, 0.0215, 0.6641], ["O", 0.7704, 0.0814, 0.9133], ["O", 0.6529, 0.029, 0.7128], ["O", 0.2802, 0.72, 0.9079], ["O", 0.2907, 0.6379, 0.9624], ["O", 0.5813, 0.843, 0.8049], ["O", 0.6771, 0.3246, 0.964], ["Ta", 0.6638, 0.1934, 0.6947], ["Mg", 0.8697, 0.5048, 0.7467], ["O", 0.8263, 0.1979, 0.6641], ["O", 0.5806, 0.1033, 0.8165], ["O", 0.8784, 0.6623, 0.8496], ["O", 0.5093, 0.0172, 0.9617], ["O", 0.6603, 0.339, 0.6641], ["Ta", 0.9798, 0.436, 0.8057], ["O", 0.9647, 0.4807, 0.8448], ["O", 0.0485, 0.6055, 0.7807], ["Mg", 0.7499, 0.9285, 0.883], ["O", 0.7336, 0.081, 0.7725], ["O", 0.8379, 0.1723, 0.9643], ["O", 0.385, 0.6065, 0.845], ["O", 0.0135, 0.0213, 0.6635], ["O", 0.306, 0.1514, 0.6646], ["Mg", 0.9933, 0.3412, 0.6913], ["O", 0.1735, 0.8264, 0.664], ["O", 0.5976, 0.7342, 0.8985], ["O", 0.025, 0.3342, 0.9156], ["O", 0.1688, 0.8454, 0.9613], ["Ta", 0.2299, 0.8052, 0.7841], ["O", 0.8237, 0.3371, 0.7164], ["Ta", 0.7658, 0.0207, 0.8136], ["Ta", 0.1565, 0.6768, 0.695], ["Ta", 0.2362, 0.1068, 0.8772], ["O", 0.0864, 0.869, 0.7914], ["O", 0.7786, 0.3397, 0.913], ["Ta", 0.5839, 0.1518, 0.7762], ["O", 0.5207, 0.0892, 0.9066], ["O", 0.1643, 0.3291, 0.9615], ["O", 0.8296, 0.6625, 0.6639], ["Mg", 0.6776, 0.5196, 0.6869], ["O", 0.0242, 0.5146, 0.664], ["O", 0.1703, 0.3312, 0.6645], ["O", 0.6563, 0.8402, 0.6644], ["O", 0.5021, 0.1768, 0.7161], ["Mg", 0.8348, 0.5085, 0.9428], ["O", 0.6715, 0.8269, 0.9614], ["O", 0.3136, 0.5023, 0.9117], ["O", 0.7929, 0.8766, 0.8399], ["O", 0.817, 0.8701, 0.7435], ["O", 0.939, 0.2348, 0.813], ["Ta", 0.5684, 0.1115, 0.8623], ["O", 0.18, 0.4431, 0.8003], ["Mg", 0.0433, 0.9811, 0.76], ["O", 0.5094, 0.6538, 0.7182], ["O", 0.8453, 0.6841, 0.9611], ["Mg", 0.6738, 0.68, 0.9351], ["Mg", 0.8132, 0.047, 0.7348], ["O", 0.4989, 0.497, 0.9593], ["Ta", 0.8391, 0.4996, 0.8794], ["O", 0.5341, 0.2897, 0.7727], ["Mg", 0.3685, 0.223, 0.7451], ["Ta", 0.1283, 0.2398, 0.8069], ["Ta", 0.966, 0.1364, 0.931], ["Mg", 0.0289, 0.8813, 0.9361], ["O", 0.7515, 0.5702, 0.9057], ["O", 0.3241, 0.7047, 0.767], ["O", 0.7124, 0.5526, 0.7324], ["Ta", 0.4057, 0.6668, 0.8021], ["O", 0.3356, 0.2014, 0.9614], ["O", 0.3425, 0.659, 0.6643], ["O", 0.0071, 0.5741, 0.9062], ["O", 0.4082, 0.2925, 0.8985], ["O", 0.3306, 0.8296, 0.7093], ["Mg", 0.5191, 0.8495, 0.6915], ["Ta", 0.3378, 0.3431, 0.9317], ["O", 0.6818, 0.3155, 0.8615], ["O", 0.1559, 0.1934, 0.9107], ["Ta", 0.6785, 0.1708, 0.9352], ["O", 0.0246, 0.665, 0.722], ["O", 0.0815, 0.9616, 0.8511], ["Ta", 0.1432, 0.1527, 0.6928], ["O", 0.7968, 0.7022, 0.7903], ["O", 0.9533, 0.0275, 0.7981], ["O", 0.0037, 0.1744, 0.715], ["O", 0.0027, 0.5025, 0.9631], ["Mg", 0.3325, 0.006, 0.6918], ["O", 0.2909, 0.7775, 0.8201], ["Ta", 0.6836, 0.6796, 0.7566], ["O", 0.3192, 0.3353, 0.7132], ["O", 0.1825, 0.0416, 0.721], ["O", 0.4927, 0.5005, 0.6647], ["Mg", 0.3317, 0.9146, 0.93]]}, "structure_after_r2scan": {"lattice_angstrom": [[9.228, 5.328, 0.0], [-9.228, 5.328, 0.0], [0.0, 0.0, 43.746]], "sites_fractional": [["Si", 0.0021, 0.502, 0.6266], ["Si", 0.1658, 0.8315, 0.6264], ["Si", 0.9985, 0.0001, 0.6259], ["Si", 0.1661, 0.3317, 0.6259], ["Si", 0.3356, 0.6664, 0.6262], ["Si", 0.3286, 0.1643, 0.6269], ["Si", 0.4999, 0.5012, 0.6262], ["Si", 0.6657, 0.8339, 0.6286], ["Si", 0.5, 0.0028, 0.626], ["Si", 0.6663, 0.3348, 0.6261], ["Si", 0.8328, 0.667, 0.6279], ["Si", 0.8305, 0.1689, 0.627], ["C", 0.1684, 0.6669, 0.6122], ["C", 0.3318, 1.0, 0.6125], ["C", 0.1656, 0.1668, 0.6116], ["C", 0.3326, 0.499, 0.6123], ["C", 0.4992, 0.8348, 0.6125], ["C", 0.4976, 0.3326, 0.6129], ["C", 0.6661, 0.6674, 0.6126], ["C", 0.8322, 0.0016, 0.6131], ["C", 0.6655, 0.1681, 0.6118], ["C", 0.8344, 0.5002, 0.6125], ["C", 0.9999, 0.8336, 0.6128], ["C", 0.0002, 0.3337, 0.6127], ["Si", 0.1671, 0.6668, 0.5689], ["Si", 0.3329, 0.9999, 0.5691], ["Si", 0.1665, 0.1667, 0.5687], ["Si", 0.3333, 0.4999, 0.5688], ["Si", 0.4998, 0.8335, 0.5693], ["Si", 0.4995, 0.3331, 0.5692], ["Si", 0.6666, 0.6669, 0.5695], ["Si", 0.8328, 0.0001, 0.5695], ["Si", 0.6666, 0.1669, 0.5688], ["Si", 0.8335, 0.4999, 0.5693], ["Si", 0.9997, 0.8331, 0.5693], ["Si", 0.9998, 0.3331, 0.5691], ["C", 0.1667, 0.5, 0.5546], ["C", 0.3333, 0.8333, 0.5546], ["C", 0.1667, 1.0, 0.5546], ["C", 0.3333, 0.3333, 0.5546], ["C", 0.5, 0.6667, 0.5546], ["C", 0.5, 0.1667, 0.5546], ["C", 0.6667, 0.5, 0.5546], ["C", 0.8333, 0.8333, 0.5546], ["C", 0.6667, 1.0, 0.5546], ["C", 0.8333, 0.3333, 0.5546], ["C", 0.0, 0.6667, 0.5546], ["C", 0.0, 0.1667, 0.5546], ["Si", 0.1667, 0.5, 0.5113], ["Si", 0.3333, 0.8333, 0.5113], ["Si", 0.1667, 1.0, 0.5113], ["Si", 0.3333, 0.3333, 0.5113], ["Si", 0.5, 0.6667, 0.5113], ["Si", 0.5, 0.1667, 0.5113], ["Si", 0.6667, 0.5, 0.5113], ["Si", 0.8333, 0.8333, 0.5113], ["Si", 0.6667, 1.0, 0.5113], ["Si", 0.8333, 0.3333, 0.5113], ["Si", 0.0, 0.6667, 0.5113], ["Si", 0.0, 0.1667, 0.5113], ["C", 0.1667, 0.6667, 0.4969], ["C", 0.3333, 0.0, 0.4969], ["C", 0.1667, 0.1667, 0.4969], ["C", 0.3333, 0.5, 0.4969], ["C", 0.5, 0.8333, 0.4969], ["C", 0.5, 0.3333, 0.4969], ["C", 0.6667, 0.6667, 0.4969], ["C", 0.8333, 0.0, 0.4969], ["C", 0.6667, 0.1667, 0.4969], ["C", 0.8333, 0.5, 0.4969], ["C", 0.0, 0.8333, 0.4969], ["C", 0.0, 0.3333, 0.4969], ["Si", 0.1667, 0.6667, 0.4538], ["Si", 0.3333, 0.0, 0.4538], ["Si", 0.1667, 0.1667, 0.4538], ["Si", 0.3333, 0.5, 0.4538], ["Si", 0.5, 0.8333, 0.4538], ["Si", 0.5, 0.3333, 0.4538], ["Si", 0.6667, 0.6667, 0.4538], ["Si", 0.8333, 0.0, 0.4538], ["Si", 0.6667, 0.1667, 0.4538], ["Si", 0.8333, 0.5, 0.4538], ["Si", 0.0, 0.8333, 0.4538], ["Si", 0.0, 0.3333, 0.4538], ["C", 1.0, 0.5, 0.4395], ["C", 0.1667, 0.8333, 0.4395], ["C", 0.0, 0.0, 0.4395], ["C", 0.1667, 0.3333, 0.4395], ["C", 0.3333, 0.6667, 0.4395], ["C", 0.3333, 0.1667, 0.4395], ["C", 0.5, 0.5, 0.4395], ["C", 0.6667, 0.8333, 0.4395], ["C", 0.5, 1.0, 0.4395], ["C", 0.6667, 0.3333, 0.4395], ["C", 0.8333, 0.6667, 0.4395], ["C", 0.8333, 0.1667, 0.4395], ["Si", 1.0, 0.5, 0.3962], ["Si", 0.1667, 0.8333, 0.3962], ["Si", 0.0, 0.0, 0.3962], ["Si", 0.1667, 0.3333, 0.3962], ["Si", 0.3333, 0.6667, 0.3962], ["Si", 0.3333, 0.1667, 0.3962], ["Si", 0.5, 0.5, 0.3962], ["Si", 0.6667, 0.8333, 0.3962], ["Si", 0.5, 1.0, 0.3962], ["Si", 0.6667, 0.3333, 0.3962], ["Si", 0.8333, 0.6667, 0.3962], ["Si", 0.8333, 0.1667, 0.3962], ["C", 0.1667, 0.6667, 0.3818], ["C", 0.3333, 0.0, 0.3818], ["C", 0.1667, 0.1667, 0.3818], ["C", 0.3333, 0.5, 0.3818], ["C", 0.5, 0.8333, 0.3818], ["C", 0.5, 0.3333, 0.3818], ["C", 0.6667, 0.6667, 0.3818], ["C", 0.8333, 0.0, 0.3818], ["C", 0.6667, 0.1667, 0.3818], ["C", 0.8333, 0.5, 0.3818], ["C", 0.0, 0.8333, 0.3818], ["C", 0.0, 0.3333, 0.3818], ["H", 0.1667, 0.6667, 0.3573], ["H", 0.3333, 0.0, 0.3573], ["H", 0.1667, 0.1667, 0.3573], ["H", 0.3333, 0.5, 0.3573], ["H", 0.5, 0.8333, 0.3573], ["H", 0.5, 0.3333, 0.3573], ["H", 0.6667, 0.6667, 0.3573], ["H", 0.8333, 0.0, 0.3573], ["H", 0.6667, 0.1667, 0.3573], ["H", 0.8333, 0.5, 0.3573], ["H", 0.0, 0.8333, 0.3573], ["H", 0.0, 0.3333, 0.3573], ["Si", 0.0021, 0.4998, 0.0009], ["Si", 0.1672, 0.834, 0.9988], ["Si", 1.0, 0.0029, 0.0014], ["Si", 0.1676, 0.3316, 0.9999], ["Si", 0.3263, 0.6604, 0.9989], ["Si", 0.3333, 0.1693, 0.9993], ["Si", 0.501, 0.4987, 0.9984], ["Si", 0.666, 0.83, 0.9977], ["Si", 0.4997, 0.9986, 0.9998], ["Si", 0.6668, 0.3289, 0.0011], ["Si", 0.8352, 0.6698, 0.9991], ["Si", 0.8347, 0.1651, 0.0022], ["C", 0.1657, 0.6675, 0.0146], ["C", 0.3339, 0.0017, 0.0132], ["C", 0.1677, 0.1672, 0.0148], ["C", 0.3346, 0.4983, 0.0135], ["C", 0.497, 0.8296, 0.0125], ["C", 0.5013, 0.3333, 0.0137], ["C", 0.6664, 0.6642, 0.0134], ["C", 0.8315, 0.9976, 0.0148], ["C", 0.6667, 0.1636, 0.0151], ["C", 0.8339, 0.5003, 0.0136], ["C", 0.0009, 0.8349, 0.0137], ["C", 0.0021, 0.3333, 0.0146], ["Si", 0.1666, 0.6672, 0.0574], ["Si", 0.3332, 0.0003, 0.057], ["Si", 0.1671, 0.1669, 0.0577], ["Si", 0.3339, 0.4998, 0.0571], ["Si", 0.4992, 0.8322, 0.0566], ["Si", 0.5001, 0.3336, 0.0572], ["Si", 0.6663, 0.6658, 0.0569], ["Si", 0.8324, 0.9989, 0.0577], ["Si", 0.6663, 0.1656, 0.058], ["Si", 0.8334, 0.5005, 0.0573], ["Si", 0.0, 0.8334, 0.0572], ["Si", 0.0009, 0.3334, 0.0578], ["C", 0.1667, 0.5, 0.0718], ["C", 0.3333, 0.8333, 0.0718], ["C", 0.1667, 1.0, 0.0718], ["C", 0.3333, 0.3333, 0.0718], ["C", 0.5, 0.6667, 0.0718], ["C", 0.5, 0.1667, 0.0718], ["C", 0.6667, 0.5, 0.0718], ["C", 0.8333, 0.8333, 0.0718], ["C", 0.6667, 1.0, 0.0718], ["C", 0.8333, 0.3333, 0.0718], ["C", 0.0, 0.6667, 0.0718], ["C", 0.0, 0.1667, 0.0718], ["Si", 0.1667, 0.5, 0.1151], ["Si", 0.3333, 0.8333, 0.1151], ["Si", 0.1667, 1.0, 0.1151], ["Si", 0.3333, 0.3333, 0.1151], ["Si", 0.5, 0.6667, 0.1151], ["Si", 0.5, 0.1667, 0.1151], ["Si", 0.6667, 0.5, 0.1151], ["Si", 0.8333, 0.8333, 0.1151], ["Si", 0.6667, 1.0, 0.1151], ["Si", 0.8333, 0.3333, 0.1151], ["Si", 0.0, 0.6667, 0.1151], ["Si", 0.0, 0.1667, 0.1151], ["C", 0.1667, 0.6667, 0.1295], ["C", 0.3333, 0.0, 0.1295], ["C", 0.1667, 0.1667, 0.1295], ["C", 0.3333, 0.5, 0.1295], ["C", 0.5, 0.8333, 0.1295], ["C", 0.5, 0.3333, 0.1295], ["C", 0.6667, 0.6667, 0.1295], ["C", 0.8333, 0.0, 0.1295], ["C", 0.6667, 0.1667, 0.1295], ["C", 0.8333, 0.5, 0.1295], ["C", 0.0, 0.8333, 0.1295], ["C", 0.0, 0.3333, 0.1295], ["Si", 0.1667, 0.6667, 0.1727], ["Si", 0.3333, 0.0, 0.1727], ["Si", 0.1667, 0.1667, 0.1727], ["Si", 0.3333, 0.5, 0.1727], ["Si", 0.5, 0.8333, 0.1727], ["Si", 0.5, 0.3333, 0.1727], ["Si", 0.6667, 0.6667, 0.1727], ["Si", 0.8333, 0.0, 0.1727], ["Si", 0.6667, 0.1667, 0.1727], ["Si", 0.8333, 0.5, 0.1727], ["Si", 0.0, 0.8333, 0.1727], ["Si", 0.0, 0.3333, 0.1727], ["C", 1.0, 0.5, 0.1869], ["C", 0.1667, 0.8333, 0.1869], ["C", 0.0, 0.0, 0.1869], ["C", 0.1667, 0.3333, 0.1869], ["C", 0.3333, 0.6667, 0.1869], ["C", 0.3333, 0.1667, 0.1869], ["C", 0.5, 0.5, 0.1869], ["C", 0.6667, 0.8333, 0.1869], ["C", 0.5, 1.0, 0.1869], ["C", 0.6667, 0.3333, 0.1869], ["C", 0.8333, 0.6667, 0.1869], ["C", 0.8333, 0.1667, 0.1869], ["Si", 1.0, 0.5, 0.2302], ["Si", 0.1667, 0.8333, 0.2302], ["Si", 0.0, 0.0, 0.2302], ["Si", 0.1667, 0.3333, 0.2302], ["Si", 0.3333, 0.6667, 0.2302], ["Si", 0.3333, 0.1667, 0.2302], ["Si", 0.5, 0.5, 0.2302], ["Si", 0.6667, 0.8333, 0.2302], ["Si", 0.5, 1.0, 0.2302], ["Si", 0.6667, 0.3333, 0.2302], ["Si", 0.8333, 0.6667, 0.2302], ["Si", 0.8333, 0.1667, 0.2302], ["C", 0.1667, 0.6667, 0.2446], ["C", 0.3333, 0.0, 0.2446], ["C", 0.1667, 0.1667, 0.2446], ["C", 0.3333, 0.5, 0.2446], ["C", 0.5, 0.8333, 0.2446], ["C", 0.5, 0.3333, 0.2446], ["C", 0.6667, 0.6667, 0.2446], ["C", 0.8333, 0.0, 0.2446], ["C", 0.6667, 0.1667, 0.2446], ["C", 0.8333, 0.5, 0.2446], ["C", 0.0, 0.8333, 0.2446], ["C", 0.0, 0.3333, 0.2446], ["H", 0.1667, 0.6667, 0.2691], ["H", 0.3333, 0.0, 0.2691], ["H", 0.1667, 0.1667, 0.2691], ["H", 0.3333, 0.5, 0.2691], ["H", 0.5, 0.8333, 0.2691], ["H", 0.5, 0.3333, 0.2691], ["H", 0.6667, 0.6667, 0.2691], ["H", 0.8333, 0.0, 0.2691], ["H", 0.6667, 0.1667, 0.2691], ["H", 0.8333, 0.5, 0.2691], ["H", 0.0, 0.8333, 0.2691], ["H", 0.0, 0.3333, 0.2691], ["O", 0.0037, 0.0172, 0.9637], ["O", 0.2012, 0.9559, 0.9066], ["Ta", 0.1447, 0.5175, 0.9298], ["O", 0.4959, 0.5623, 0.7791], ["O", 0.8014, 0.3326, 0.7817], ["O", 0.4854, 0.8717, 0.8685], ["Ta", 0.9322, 0.8082, 0.8252], ["O", 0.9159, 0.9472, 0.9094], ["Ta", 0.4172, 0.6844, 0.8828], ["O", 0.1838, 0.5082, 0.7098], ["O", 0.2027, 0.2174, 0.8438], ["O", 0.3903, 0.9676, 0.7689], ["O", 0.2066, 0.1755, 0.7744], ["Ta", 0.3588, 0.5092, 0.6957], ["O", 0.7383, 0.0586, 0.8534], ["O", 0.3817, 0.0806, 0.8548], ["O", 0.5042, 0.0171, 0.664], ["O", 0.7689, 0.0678, 0.9137], ["O", 0.6484, 0.0225, 0.7135], ["O", 0.2773, 0.7063, 0.9077], ["O", 0.2897, 0.6327, 0.9625], ["O", 0.5767, 0.8181, 0.8045], ["O", 0.6763, 0.3171, 0.9637], ["Ta", 0.6649, 0.1885, 0.6942], ["Mg", 0.8711, 0.4921, 0.7467], ["O", 0.8243, 0.1915, 0.6642], ["O", 0.5849, 0.0811, 0.8154], ["O", 0.8782, 0.6457, 0.8488], ["O", 0.5069, 0.0107, 0.9619], ["O", 0.6596, 0.3342, 0.6642], ["Ta", 0.9738, 0.4119, 0.8053], ["O", 0.9589, 0.4588, 0.8443], ["O", 0.0424, 0.5812, 0.7804], ["Mg", 0.7508, 0.913, 0.8828], ["O", 0.734, 0.0566, 0.7719], ["O", 0.8371, 0.1645, 0.9642], ["O", 0.3808, 0.5875, 0.8447], ["O", 0.0121, 0.016, 0.6636], ["O", 0.3062, 0.1492, 0.6645], ["Mg", 0.9948, 0.3351, 0.6907], ["O", 0.1739, 0.8236, 0.6642], ["O", 0.5935, 0.7221, 0.8985], ["O", 0.023, 0.3223, 0.916], ["O", 0.1679, 0.8392, 0.9616], ["Ta", 0.226, 0.7813, 0.7819], ["O", 0.825, 0.3298, 0.7162], ["Ta", 0.7592, 0.9986, 0.8135], ["Ta", 0.1561, 0.6718, 0.6948], ["Ta", 0.2337, 0.0918, 0.877], ["O", 0.0842, 0.8482, 0.7907], ["O", 0.7767, 0.3264, 0.9126], ["Ta", 0.5837, 0.1307, 0.7748], ["O", 0.5227, 0.0752, 0.9058], ["O", 0.1656, 0.3257, 0.9616], ["O", 0.8303, 0.6598, 0.6641], ["Mg", 0.6771, 0.5149, 0.6863], ["O", 0.0233, 0.5108, 0.6642], ["O", 0.1699, 0.3272, 0.6648], ["O", 0.6559, 0.836, 0.6647], ["O", 0.503, 0.1716, 0.716], ["Mg", 0.8337, 0.4986, 0.9422], ["O", 0.6717, 0.8214, 0.9615], ["O", 0.3108, 0.4898, 0.9119], ["O", 0.7911, 0.8575, 0.8398], ["O", 0.8171, 0.853, 0.7429], ["O", 0.934, 0.2117, 0.8133], ["Ta", 0.5643, 0.0934, 0.8613], ["O", 0.1743, 0.4212, 0.8006], ["Mg", 0.0436, 0.9638, 0.7593], ["O", 0.5097, 0.6419, 0.7191], ["O", 0.8428, 0.6746, 0.9609], ["Mg", 0.6714, 0.6717, 0.9354], ["Mg", 0.8099, 0.0272, 0.7328], ["O", 0.4969, 0.4896, 0.9594], ["Ta", 0.8368, 0.484, 0.8788], ["O", 0.5275, 0.2639, 0.7741], ["Mg", 0.3699, 0.2171, 0.7449], ["Ta", 0.1232, 0.2174, 0.807], ["Ta", 0.9636, 0.1246, 0.9308], ["Mg", 0.0273, 0.8716, 0.9364], ["O", 0.7516, 0.5586, 0.9048], ["O", 0.3184, 0.6773, 0.7659], ["O", 0.7107, 0.5365, 0.7322], ["Ta", 0.4001, 0.6417, 0.8013], ["O", 0.3333, 0.1927, 0.9619], ["O", 0.3415, 0.6564, 0.6647], ["O", 0.0052, 0.5596, 0.9056], ["O", 0.4053, 0.2778, 0.8991], ["O", 0.3296, 0.8246, 0.7095], ["Mg", 0.5151, 0.8481, 0.6897], ["Ta", 0.3363, 0.3313, 0.932], ["O", 0.6785, 0.2969, 0.8613], ["O", 0.1539, 0.1801, 0.9111], ["Ta", 0.6769, 0.1596, 0.9353], ["O", 0.0302, 0.6611, 0.7237], ["O", 0.0799, 0.9418, 0.8513], ["Ta", 0.1431, 0.1465, 0.6926], ["O", 0.792, 0.6844, 0.7899], ["O", 0.9519, 0.0063, 0.7986], ["O", 0.0027, 0.1664, 0.715], ["O", 0.0015, 0.4954, 0.963], ["Mg", 0.3318, 0.0017, 0.691], ["O", 0.2855, 0.7559, 0.8183], ["Ta", 0.6805, 0.6633, 0.756], ["O", 0.3172, 0.3295, 0.7136], ["O", 0.1831, 0.0345, 0.7205], ["O", 0.4915, 0.4966, 0.6646], ["Mg", 0.3296, 0.9015, 0.9303]]}, "definitions": "The barrier for holes is the channel's valence edge less the insulator's, and that for electrons is the insulator's conduction edge less the channel's. By our own rule, the glass's valence edge passes over one filled level for every 20 anions, which in oxides usually puts it 0.2 to 0.7 eV under the highest, and with nitrogen can put it further. Its conduction edge passes over up to as many empty levels that are spread over fewer than ten atoms.", "run_times": ["r²SCAN and HSE06 on the channel's crystal (8 atoms): 8 s on 16 vCPUs (Intel Xeon).", "melt, quench and vibrations of the glass with PET-MAD, 6 runs (107 atoms): 2,184 to 2,443 s each on 4 vCPUs (AMD EPYC).", "r²SCAN relaxation of the glass in the DFT code, 6 runs (107 atoms): 145 to 549 s each on 16 vCPUs (AMD EPYC, Intel Xeon).", "levels of the glass in the DFT code, once with HSE06 and twice with dielectric-dependent PBE0, 6 runs (107 atoms): 219 to 254 s each on 16 vCPUs (AMD EPYC).", "melt and quench of the insulator on the channel with PET-MAD, 10 runs (276 atoms): 1,076 to 2,020 s each on 16 vCPUs (AMD EPYC).", "r²SCAN relaxation of the stack in the DFT code, 10 runs (372 atoms): 236 to 366 s each on 16 vCPUs (AMD EPYC, Intel Xeon)."]}